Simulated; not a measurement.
{"title": "GeCl₂ leaving (*Ge)(*Si)(*SiCl)GeCl, with its neighbour's Cl, on Si₀.₅Ge₀.₅(100)-(2×1), with one Cl on each dimer atom, at site 5", "sort": "elimination of a divalent product", "process": "chemical etching, by neutral molecules or atoms in a vacuum, with no ions, light or solvent", "equation": "(*Ge)(*Si)(*SiCl)GeCl → the surface without it + GeCl₂(g)", "notation": "A star marks an atom that is bound to the rest of the solid, a dot a dangling bond, and (g) one molecule or atom in the gas.", "surface": "Si₀.₅Ge₀.₅(100)-(2×1), with one Cl on each dimer atom.", "series": [{"series": "A surface atom takes its neighbour's end group and leaves with two (the atom's end groups: Cl; the atom's bonds to the solid: 3; the group that moves: Cl)", "what_changes": "the surface and its site", "here": "Si₀.₅Ge₀.₅(100)-(2×1), with one Cl on each dimer atom; site 5; (*Ge)(*Si)(*SiCl)GeCl"}, {"series": "A surface atom takes its neighbour's end group and leaves with two (the surface: Si₀.₅Ge₀.₅(100)-(2×1), with one X on each dimer atom; the site: atom 54, (*Ge)(*Si)(*SiX)GeX; the atom's end groups: X; the atom's bonds to the solid: 3; the group that moves: X)", "what_changes": "the halogen X", "here": "Cl"}], "method": {"slab": "The slab was cut from the bulk crystal, with 7 atomic layers and an H-capped back. The lowest 2 layers and their H are held. For this record DFT relaxed all but the 32 held atoms of the slab's 80 (Ge₂₈Si₂₈H₁₆Cl₈), in a periodic cell of 11.07 by 11.07 Å at 90° (1.22 nm²) that is 27.5 Å high. The cell's sides and the held atoms' places were set beforehand, with our DFT code, another plane-wave PAW code.", "dft": "Plane-wave PAW DFT in VASP 6.6.1, with a cutoff of 500 eV, a 2×2 mesh of k-points shifted from Γ by 0.5 and 0.5 of a step, Gaussian smearing of 0.01 eV and a dipole correction. Each gas is one molecule in a box, at the same cutoff. The PAW datasets are VASP's Cl_h, Ge_GW, Ge_d, H_GW and Si, whose projectors are applied in real space on slabs. Of an element's two, the one with the d shell as valence is for its atoms in the bonds that the search named, those that leave, those bound to N, O or F before the step, and a gas's. Structures were converged on r²SCAN+rVV10's own forces, to 0.03 eV/Å unless a doubt says otherwise, by our optimiser, in which a learned potential only chooses the next point. Each energy is then a single point from a fresh start, with its total moment held at a whole number. Where a closed shell on a slab had orbitals that polarise easily, or a narrow gap, a start with opposed moments was tried too, and a triplet if that won, if the gap was narrow or, in r²SCAN+rVV10, if one atom had filled and empty levels close together. A molecule with a small gap was tried at other total moments. Other methods began from r²SCAN+rVV10's moments, and on a slab kept an open shell's total. The lowest state is given, and that search can miss a lower one. The values in HSE06-D3(BJ), rev-vdW-DF2 and RPBE are such single points on r²SCAN+rVV10's structures, and not those methods' own minima or saddles. RPBE has no dispersion term, so can put a state that dispersion binds, as it does a large adsorbed molecule, far too high. Short launches in RPBE start each run, seed its spins, and print the charges of r²SCAN+rVV10's orbitals, which they then hold still. Their energies and forces, of which VASP can warn, aren't used. HSE06's exact exchange is on VASP's coarser grid (PRECFOCK = Fast), which by an estimate puts about 1% of such cases off by 0.02 to 0.05 eV, or over 10% of a small value.", "search": "Paths were searched with the potential PET-MAD (PET-MAD-S 1.6, learned from r²SCAN without spin), with D3(BJ) added. From 3 choices of reacting atoms it relaxed 283 poses with the bonds half made, tried to climb from 6 of them to saddles, and drove the bonds from 30 other starts, and found 18 paths, repeats included. The choices were of these sorts: directly; with the two other neighbours drawn together; with the giver drawn towards the vacancy. 4 of the lowest paths were then tried in DFT. The record gives the lowest, preferring those without side reactions. Each saddle has a negative curvature in DFT, and was followed down on both sides. A lower path, or another reaction altogether, may exist. Beside those counts, a second search from 24 new starts, with another learned potential, offered DFT two further paths. The lowest product was also sought by a second search, from new starts.", "zero_point_terms": "They are harmonic, from the vibrations of 14 atoms at and around the reacting bonds, with all the others held. DFT's are from central differences of 0.03 Å, which soften the turning of an X–H, so that a free H₂'s or HF's reads up to about 200i cm⁻¹. "}, "known_errors": ["Against seven measured activation energies of eliminations from silanes, halodisilanes and germanes in the gas, r²SCAN+rVV10 with zero-point terms was off by 0.18 eV on average (8%), and missed our mark on the changes between like reactions (0.28 eV off, or about 100% of their mean size). On those molecules ωB97M-V (7%) and CCSD(T) (5%) met our marks. Taking SiF₂, SiCl₂, GeCl₂ or GeBr₂ out of a whole dimer on a perfect (100) terrace needed about twice the energy that their measured desorption temperatures imply (2.1 eV or 93% more, for an assumed prefactor of 10¹⁴ per second), which missed our mark, so a real face probably loses them by another route. These checks, and any counts of repeated searches, are from calculations in our DFT code, another code. The quickest 26 of 28 steps that were searched afresh in both codes had the same sort of outcome, though in one a search found only a part of the path. Their r²SCAN+rVV10 barriers and other energies differed by a mean 0.018 eV (under 2%), and by at most 0.05 eV but for two reaction energies (0.13 and 0.28 eV), whose searches probably found different products. The other 2 weren't compared.", "In a random 44 steps with a whole barrier, a harder search from another seed moved that by a mean 0.04 eV (3%), and lowered no highest saddle by over 0.05 eV, but in two it found only a barrier 0.3 or 0.5 eV (5 or 48%) higher. Of eight with a partial or stray path, it lowered one by 1.05 eV (75% of those barriers' mean). Of 11 with no barrier, it gave a saddle in one. ", "Energies are electronic ones, extrapolated to no smearing, with no zero-point, thermal or entropy terms and no spin–orbit coupling. They hold for this slab and coverage, and the slab's size wasn't varied for this case."], "doubts": ["This takes an atom from a perfect terrace, and leaves its neighbour stranded beside the vacancy. On a real face that neighbour can move away, and atoms at steps and defects can leave first, which weren't calculated.", "The alloy is one random arrangement, with each layer half Ge and every dimer Si–Ge, whereas Ge gathers at a real face.", "Some of these results are doubtful; see the notes after them."], "reacting_bonds": {"mechanism_searched": "The reacting Ge atom takes Cl from a neighbour to which it's bonded, and parts from all three of its neighbours.", "site_and_mechanism": "directly", "bonds_to_form": ["Ge54–Cl79"], "bonds_to_break": ["Si55–Cl79", "Ge54–Si43", "Ge54–Ge46", "Ge54–Si55"]}, "outcome": "Three saddles were found on the path. The step's largest rise is from the surface before the step to the products apart.", "values": [{"quantity": "barrier", "definition": "The energy of saddle 3 less that of the surface before the step. It's the path's largest rise from a minimum to a later saddle.", "eV": {"r²SCAN+rVV10": 4.4, "HSE06-D3(BJ)": 4.48, "rev-vdW-DF2": 3.53, "RPBE": 3.51}, "agreement": "The slab's 3 methods with dispersion span 0.95 eV, or 22% of r²SCAN+rVV10's value.", "zero_point_term_to_add_eV": {"r²SCAN+rVV10": -0.1}}, {"quantity": "reverse barrier", "definition": "The energy of saddle 1 less that of intermediate 2. It's the largest such rise on the way back from the path's end.", "eV": {"r²SCAN+rVV10": 0.55, "HSE06-D3(BJ)": 0.57, "rev-vdW-DF2": 0.58, "RPBE": 0.48}, "agreement": "The slab's 3 methods with dispersion span 0.03 eV, or 5% of r²SCAN+rVV10's value.", "zero_point_term_to_add_eV": {"r²SCAN+rVV10": -0.02}}, {"quantity": "largest rise", "definition": "Each method's own largest rise from one state to a later one, between the reactants and the products, among the states that it calculated. In r²SCAN+rVV10 it's from the surface before the step to the products apart.", "eV": {"r²SCAN+rVV10": 4.88, "HSE06-D3(BJ)": 5.09, "rev-vdW-DF2": 3.99, "RPBE": 3.51}, "agreement": "The slab's 3 methods with dispersion span 1.10 eV, or 23% of r²SCAN+rVV10's value.", "zero_point_term_to_add_eV": {"r²SCAN+rVV10": -0.11}}, {"quantity": "reaction energy", "definition": "The energy of the products apart less that of the surface before the step. It's negative where the step releases energy. The surface after is the lowest of 3 relaxed forms.", "eV": {"r²SCAN+rVV10": 4.88, "HSE06-D3(BJ)": 5.09, "rev-vdW-DF2": 3.99, "RPBE": 3.04}, "agreement": "The slab's 3 methods with dispersion agree on the sign, and span 1.10 eV, or 23% of r²SCAN+rVV10's value. RPBE, without dispersion, has the same sign as r²SCAN+rVV10.", "zero_point_term_to_add_eV": {"r²SCAN+rVV10": -0.11}}, {"quantity": "reaction energy before anything leaves", "definition": "The energy of the path's end less that of the surface before the step.", "eV": {"r²SCAN+rVV10": 4.25, "HSE06-D3(BJ)": 4.33, "rev-vdW-DF2": 3.39, "RPBE": 3.43}, "agreement": "The slab's 3 methods with dispersion agree on the sign, and span 0.94 eV, or 22% of r²SCAN+rVV10's value. RPBE, without dispersion, has the same sign as r²SCAN+rVV10.", "zero_point_term_to_add_eV": {"r²SCAN+rVV10": -0.1}}, {"quantity": "desorption energy of what leaves", "definition": "The energy of the products apart less that of the path's end. It includes the surface's relaxation afterwards, and no barrier to it was searched for.", "eV": {"r²SCAN+rVV10": 0.63, "HSE06-D3(BJ)": 0.77, "rev-vdW-DF2": 0.59, "RPBE": -0.39}, "agreement": "The slab's 3 methods with dispersion agree on the sign, and span 0.18 eV, or 29% of r²SCAN+rVV10's value. RPBE, without dispersion, has the opposite sign to r²SCAN+rVV10.", "zero_point_term_to_add_eV": {"r²SCAN+rVV10": -0.02}}], "rate_constants": {"about": "log₁₀ of rates in s⁻¹ over one saddle at one site, by harmonic transition-state theory. Each takes its method's energies, and r²SCAN+rVV10's quantum vibrations of the atoms that the zero-point terms cover, with those under 50 cm⁻¹ raised to that. The spread is that of the methods with dispersion. It isn't the whole error, since tunnelling, other paths, anharmonic motion and the other atoms' entropy are left out. None is given where a barrier is too low for the theory, or from a molecule that the method binds by under 3kT. They haven't been checked against measurements, and aren't rates of growth or etching.", "tables": [{"of": "From the surface before the step over saddle 3. The products lie above this saddle, so the whole step can be far slower.", "rates": [{"celsius": 25, "log10_per_second": {"r²SCAN+rVV10": -58.6, "HSE06-D3(BJ)": -59.9, "rev-vdW-DF2": -43.9, "RPBE": -43.5}, "spread_in_decades": 16.0}, {"celsius": 250, "log10_per_second": {"r²SCAN+rVV10": -26.9, "HSE06-D3(BJ)": -27.6, "rev-vdW-DF2": -18.5, "RPBE": -18.3}, "spread_in_decades": 9.1}, {"celsius": 600, "log10_per_second": {"r²SCAN+rVV10": -10.0, "HSE06-D3(BJ)": -10.4, "rev-vdW-DF2": -4.9, "RPBE": -4.8}, "spread_in_decades": 5.5}]}, {"of": "Backwards from intermediate 2 over saddle 1.", "rates": [{"celsius": 25, "log10_per_second": {"r²SCAN+rVV10": 4.2, "HSE06-D3(BJ)": 3.8, "rev-vdW-DF2": 3.6, "RPBE": 5.3}, "spread_in_decades": 0.6}, {"celsius": 250, "log10_per_second": {"r²SCAN+rVV10": 8.1, "HSE06-D3(BJ)": 7.9, "rev-vdW-DF2": 7.8, "RPBE": 8.8}, "spread_in_decades": 0.3}, {"celsius": 600, "log10_per_second": {"r²SCAN+rVV10": 10.3, "HSE06-D3(BJ)": 10.1, "rev-vdW-DF2": 10.1, "RPBE": null}, "spread_in_decades": 0.2}]}]}, "notes": ["Where two minima follow each other on the path, the saddle between them wasn't located. They can differ in conformation or in bonding.", "A separate search over sites and conformers found no product of this equation alone that lies more than 0.05 eV below this path's."], "states": {"about": "All of these are r²SCAN+rVV10's, unless a key names another method. An atom's number is its place in the cell, and a bonded neighbour is any atom within about 1.3 times the sum of the covalent radii, which at a saddle can be a mere contact. Energies count from the surface before the step, with any arriving gas far away. An imaginary wavenumber is from DFT's curvature along a direction that the optimiser's model gave, so its size is roughly a lower limit. An atom's moment is that within its Voronoi cell. A slab's gap and edges are those of the whole thin slab at its k-points, surface states and underside included, so they aren't the material's own. Those points omit Γ, so they can overstate even the slab's gap, and serve only to compare states. Where a molecule has no bound empty level, its LUMO is a state of its box. The dipole is the whole cell's, and is positive where its positive end is on top. Bader's charges are left out where their basins were doubtful, and on a slab with covalent bonds between like atoms, where their signs can mislead. Hirshfeld's are on another scale, and are usually several times smaller. ", "in_order": [{"state": "the surface before the step", "is": "a minimum", "energy_eV": 0.0, "lengths_Å": {"Ge54–Cl79": 3.71, "Si55–Cl79": 2.05, "Ge54–Si43": 2.4, "Ge54–Ge46": 2.44, "Ge54–Si55": 2.47}, "bonded_neighbours_Å": {"Si43": "Si51 2.35, Si35 2.37, Si34 2.38, Ge54 2.40", "Ge46": "Si53 2.38, Ge54 2.44, Ge38 2.44, Ge33 2.45", "Ge54": "Cl78 2.16, Si43 2.40, Si55 2.47, Ge46 2.44", "Si55": "Cl79 2.05, Si47 2.34, Si48 2.36, Ge54 2.47", "Cl79": "Si55 2.05"}, "hirshfeld_charges_e": {"Si43": -0.01, "Ge46": -0.01, "Ge54": 0.1, "Si55": 0.1, "Cl79": -0.07}, "gap_eV": {"r²SCAN+rVV10": 1.48, "HSE06-D3(BJ)": 1.89}, "band_edges_from_the_vacuum_eV": {"r²SCAN+rVV10": {"highest_filled": -6.3, "lowest_empty": -4.82}, "HSE06-D3(BJ)": {"highest_filled": -6.61, "lowest_empty": -4.72}}, "dipole_e_Å": -0.9}, {"state": "the path's start", "is": "a minimum", "energy_eV": 0.0, "lengths_Å": {"Ge54–Cl79": 3.7, "Si55–Cl79": 2.05, "Ge54–Si43": 2.4, "Ge54–Ge46": 2.44, "Ge54–Si55": 2.47}}, {"state": "saddle 1", "is": "a saddle", "energy_eV": 3.36, "lengths_Å": {"Ge54–Cl79": 2.82, "Si55–Cl79": 2.1, "Ge54–Si43": 3.46, "Ge54–Ge46": 2.61, "Ge54–Si55": 4.35}, "angles_deg": {"Si55–Cl79–Ge54": 124, "Si43–Ge54–Cl79": 81, "Ge46–Ge54–Cl79": 101, "Si55–Ge54–Cl79": 24}, "bonded_neighbours_Å": {"Si43": "Si51 2.35, Si35 2.35, Si34 2.38", "Ge46": "Si53 2.42, Ge33 2.46, Ge38 2.46, Ge54 2.61", "Ge54": "Cl78 2.25, Ge46 2.61", "Si55": "Cl79 2.10, Si47 2.33, Si48 2.33", "Cl79": "Si55 2.10"}, "hirshfeld_charges_e": {"Si43": 0.0, "Ge46": -0.06, "Ge54": 0.24, "Si55": 0.12, "Cl79": -0.03}, "moments_muB": {"cell": 0.0, "Si55": -0.6, "Si43": 0.47}, "gap_eV": {"r²SCAN+rVV10": 0.42, "HSE06-D3(BJ)": 0.71}, "dipole_e_Å": -0.7}, {"state": "intermediate 1", "is": "a minimum", "energy_eV": 3.29, "lengths_Å": {"Ge54–Cl79": 2.69, "Si55–Cl79": 2.13, "Ge54–Si43": 3.92, "Ge54–Ge46": 2.59, "Ge54–Si55": 4.37}}, {"state": "intermediate 2", "is": "a minimum", "energy_eV": 2.81, "lengths_Å": {"Ge54–Cl79": 2.43, "Si55–Cl79": 2.3, "Ge54–Si43": 4.08, "Ge54–Ge46": 2.54, "Ge54–Si55": 4.44}, "bonded_neighbours_Å": {"Si43": "Cl78 2.20, Si51 2.35, Si34 2.36, Si35 2.39", "Ge46": "Si53 2.37, Ge38 2.44, Ge33 2.46, Ge54 2.54", "Ge54": "Cl78 2.42, Cl79 2.43, Ge46 2.54", "Si55": "Cl79 2.30, Si47 2.38, Si48 2.40", "Cl79": "Si55 2.30, Ge54 2.43"}, "hirshfeld_charges_e": {"Si43": 0.09, "Ge46": -0.07, "Ge54": 0.22, "Si55": 0.03, "Cl79": -0.05}, "gap_eV": {"r²SCAN+rVV10": 1.42, "HSE06-D3(BJ)": 1.83}, "dipole_e_Å": -0.71, "other_bonds_since_the_reactants": "Si43–Cl78 formed"}, {"state": "saddle 2", "is": "a saddle", "energy_eV": 3.81, "lengths_Å": {"Ge54–Cl79": 2.41, "Si55–Cl79": 2.28, "Ge54–Si43": 4.61, "Ge54–Ge46": 3.36, "Ge54–Si55": 3.77}, "angles_deg": {"Si55–Cl79–Ge54": 107, "Si43–Ge54–Cl79": 76, "Ge46–Ge54–Cl79": 113, "Si55–Ge54–Cl79": 35}, "bonded_neighbours_Å": {"Si43": "Si35 2.36, Si34 2.38, Si51 2.41", "Ge46": "Ge38 2.45, Ge33 2.46, Si53 2.49", "Ge54": "Cl78 2.17, Cl79 2.41", "Si55": "Cl79 2.28, Si47 2.38, Si48 2.38", "Cl79": "Si55 2.28, Ge54 2.41"}, "hirshfeld_charges_e": {"Si43": 0.02, "Ge46": -0.02, "Ge54": 0.32, "Si55": 0.01, "Cl79": -0.02}, "gap_eV": {"r²SCAN+rVV10": 0.43, "HSE06-D3(BJ)": 0.75}, "dipole_e_Å": -0.69}, {"state": "intermediate 3", "is": "a minimum", "energy_eV": 3.68, "lengths_Å": {"Ge54–Cl79": 2.47, "Si55–Cl79": 2.25, "Ge54–Si43": 5.17, "Ge54–Ge46": 3.94, "Ge54–Si55": 3.86}, "other_bonds_since_the_reactants": "Ge54–Cl74 formed"}, {"state": "intermediate 4", "is": "a minimum", "energy_eV": 3.84, "lengths_Å": {"Ge54–Cl79": 2.52, "Si55–Cl79": 2.31, "Ge54–Si43": 4.19, "Ge54–Ge46": 3.4, "Ge54–Si55": 4.69}, "other_bonds_since_the_reactants": "Ge54–Cl77 formed"}, {"state": "saddle 3", "is": "a saddle", "energy_eV": 4.4, "lengths_Å": {"Ge54–Cl79": 2.25, "Si55–Cl79": 3.54, "Ge54–Si43": 4.65, "Ge54–Ge46": 3.47, "Ge54–Si55": 5.39}, "angles_deg": {"Si55–Cl79–Ge54": 136, "Si43–Ge54–Cl79": 57, "Ge46–Ge54–Cl79": 76, "Si55–Ge54–Cl79": 27}, "bonded_neighbours_Å": {"Si43": "Si35 2.37, Si34 2.39, Si51 2.44", "Ge46": "Ge38 2.46, Ge33 2.47, Si53 2.51", "Ge54": "Cl78 2.18, Cl79 2.25", "Si55": "Si47 2.38, Si48 2.40", "Cl79": "Ge54 2.25"}, "hirshfeld_charges_e": {"Si43": 0.02, "Ge46": 0.01, "Ge54": 0.24, "Si55": 0.13, "Cl79": -0.19}, "gap_eV": {"r²SCAN+rVV10": 0.67, "HSE06-D3(BJ)": 1.03}, "dipole_e_Å": -1.06}, {"state": "the path's end", "is": "a minimum", "energy_eV": 4.25, "lengths_Å": {"Ge54–Cl79": 2.24, "Si55–Cl79": 3.96, "Ge54–Si43": 4.92, "Ge54–Ge46": 3.7, "Ge54–Si55": 5.51}, "bonded_neighbours_Å": {"Si43": "Si35 2.37, Si34 2.40, Si51 2.44", "Ge46": "Ge38 2.46, Ge33 2.48, Si53 2.52", "Ge54": "Cl78 2.18, Cl79 2.24", "Si55": "Si47 2.35, Si48 2.35", "Cl79": "Ge54 2.24"}, "hirshfeld_charges_e": {"Si43": 0.03, "Ge46": 0.01, "Ge54": 0.23, "Si55": 0.1, "Cl79": -0.19}, "gap_eV": {"r²SCAN+rVV10": 0.62, "HSE06-D3(BJ)": 0.94}, "dipole_e_Å": -1.08}, {"state": "the surface after the step", "is": "a minimum", "bonded_neighbours_Å": {"Si43": "Si35 2.37, Si34 2.39, Si51 2.44", "Ge46": "Ge38 2.46, Ge33 2.48, Si53 2.51", "Si55": "Si47 2.34, Si48 2.35"}, "hirshfeld_charges_e": {"Si43": 0.03, "Ge46": 0.01, "Si55": 0.09}, "gap_eV": {"r²SCAN+rVV10": 0.61, "HSE06-D3(BJ)": 0.94}, "band_edges_from_the_vacuum_eV": {"r²SCAN+rVV10": {"highest_filled": -6.22, "lowest_empty": -5.61}, "HSE06-D3(BJ)": {"highest_filled": -6.47, "lowest_empty": -5.53}}, "dipole_e_Å": -0.83}, {"state": "the leaving gas", "is": "a molecule of GeCl₂", "lengths_Å": {"Ge54–Cl79": 2.18}, "bonded_neighbours_Å": {"Ge54": "Cl79 2.18, Cl78 2.18", "Cl79": "Ge54 2.18"}, "hirshfeld_charges_e": {"Ge54": 0.36, "Cl79": -0.18}, "homo_lumo_gap_eV": {"r²SCAN+rVV10": 3.6, "HSE06-D3(BJ)": 4.35}}]}, "structures": {"about": "Positions in Å of the reacting groups and the atoms that hold them, with the vacuum along +z. The minima and saddles are r²SCAN+rVV10's. The slab is periodic in its plane, so two bonded atoms may be printed a cell apart.", "the path's start": "Ge33 2.73 5.48 12.60; Si34 5.54 8.31 12.64; Si35 2.77 11.05 12.38; Ge38 -0.01 8.32 12.37; Si43 4.11 9.77 13.85; Ge46 1.30 6.96 13.92; Si47 -1.29 9.63 13.91; Si48 1.44 12.36 13.83; Si51 5.01 11.50 15.14; Si53 -0.51 6.03 15.16; Ge54 2.25 8.87 15.09; Si55 0.49 10.60 15.09; Cl78 2.77 8.38 17.13; Cl79 0.01 11.10 17.02", "saddle 1": "Ge33 2.73 5.50 12.62; Si34 5.52 8.28 12.68; Si35 2.74 11.02 12.41; Ge38 0.07 8.37 12.47; Si43 4.04 9.71 13.87; Ge46 1.45 7.05 14.03; Si47 -1.34 9.66 13.92; Si48 1.40 12.43 13.76; Si51 4.94 11.48 15.13; Si53 -0.47 6.04 15.09; Ge54 2.42 7.87 16.30; Si55 -0.08 11.22 15.11; Cl78 4.67 7.84 16.15; Cl79 1.07 10.32 16.62", "saddle 2": "Ge33 2.75 5.50 12.59; Si34 5.52 8.29 12.64; Si35 2.68 11.00 12.44; Ge38 0.05 8.39 12.44; Si43 3.89 9.55 13.84; Ge46 1.61 7.22 13.93; Si47 -1.21 9.76 13.96; Si48 1.30 12.34 13.84; Si51 4.83 11.36 15.13; Si53 -0.35 6.12 15.01; Ge54 0.63 8.45 16.91; Si55 -0.49 11.64 15.25; Cl78 1.82 8.17 18.70; Cl79 0.75 10.85 17.00", "saddle 3": "Ge33 2.75 5.51 12.61; Si34 5.51 8.27 12.65; Si35 2.70 10.98 12.42; Ge38 0.05 8.39 12.40; Si43 3.83 9.48 13.85; Ge46 1.63 7.27 13.92; Si47 -1.22 9.76 13.92; Si48 1.31 12.29 13.83; Si51 4.81 11.31 15.13; Si53 -0.36 6.23 15.06; Ge54 2.65 6.38 17.11; Si55 0.22 10.89 15.44; Cl78 2.79 5.90 19.24; Cl79 2.16 8.57 17.29", "the path's end": "Ge33 2.75 5.51 12.62; Si34 5.50 8.26 12.65; Si35 2.71 10.97 12.40; Ge38 0.06 8.38 12.41; Si43 3.81 9.45 13.86; Ge46 1.65 7.30 13.94; Si47 -1.25 9.77 13.91; Si48 1.32 12.32 13.80; Si51 4.82 11.28 15.12; Si53 -0.32 6.25 15.10; Ge54 2.92 5.86 17.11; Si55 0.66 10.46 15.08; Cl78 2.88 5.42 19.24; Cl79 3.01 8.09 17.22"}, "notes_on_the_results": {"doubts": ["The total spin changes between saddle 1 and intermediate 1. The crossing between the spin states wasn't calculated, and may lie higher or slow the step.", "The total spin changes between intermediate 1 and intermediate 2. The crossing between the spin states wasn't calculated, and may lie higher or slow the step.", "At saddle 3 none of the step's own bonds is clearly forming or breaking: each is either well beyond a bond's length or little changed by the unstable mode, in which Si55 moves most. So it's either a very loose saddle or that of another motion on the way, such as a group's turning. Values that rest on it are this path's, and a better path may lie lower."]}, "run_times": ["search for the step's paths with the learned potential PET-MAD and D3(BJ), 2 runs (80 atoms): 2,404 to 2,788 s each on 16 vCPUs (AMD EPYC).", "starts for a second search with the learned potential PET-MAD and D3(BJ), 2 runs (80 atoms): 157 to 204 s each on 8 vCPUs (AMD EPYC).", "searches for saddles and their ends with a learned potential, and not DFT, 2 runs (80 atoms): 68 to 74 s each on one shared H100.", "single points on a second search's paths with the learned potential PET-MAD and D3(BJ), 2 runs (80 atoms): 57 to 74 s each on 4 vCPUs (AMD EPYC).", "r²SCAN+rVV10 relaxation in VASP, with the learned potential PET-MAD choosing the steps, 6 runs (77 to 80 atoms): 376 to 1,235 s each on 32 vCPUs (AMD EPYC, Intel Xeon).", "r²SCAN+rVV10 single point in VASP, after a rough start in RPBE, 16 runs (77 to 80 atoms): 382 to 3,354 s each on 32 vCPUs (AMD EPYC, Intel Xeon).", "r²SCAN+rVV10 search for saddles and their ends in VASP, with the learned potential PET-MAD choosing the steps, 2 runs (80 atoms): 66,958 to 86,483 s each on 32 vCPUs (AMD EPYC).", "search for the lowest product with the learned potential PET-MAD and D3(BJ) (80 atoms): 117 s on 16 vCPUs (AMD EPYC).", "first guesses at the step's saddles with the learned potential PET-MAD and D3(BJ) (80 atoms): 244 s on 16 vCPUs (AMD EPYC).", "relaxations with a learned potential, and not DFT (77 atoms): 9 s on one shared H100.", "checks of the proposed structures with the learned potential PET-MAD and D3(BJ) (80 atoms): 21 s on 8 vCPUs (AMD EPYC).", "r²SCAN+rVV10 relaxation of a molecule in VASP, with the learned potential PET-MAD choosing the steps, 2 runs (3 atoms): 138 to 155 s each on 8 vCPUs (Intel Xeon).", "r²SCAN+rVV10 single point of a molecule in VASP, after a rough start in RPBE, 2 runs (3 atoms): 159 to 162 s each on 8 vCPUs (Intel Xeon).", "rev-vdW-DF2 single point of a molecule in VASP, after a rough start in RPBE, 2 runs (3 atoms): 124 to 137 s each on 8 vCPUs (AMD EPYC).", "RPBE single point of a molecule in VASP, after a rough start in RPBE, 2 runs (3 atoms): 72 to 79 s each on 8 vCPUs (AMD EPYC).", "HSE06-D3(BJ) single point of a molecule in VASP, after a rough start in RPBE, 2 runs (3 atoms): 41 to 43 s each on 8 vCPUs (AMD EPYC).", "rev-vdW-DF2 single point in VASP, after a rough start in RPBE, 7 runs (77 to 80 atoms): 282 to 1,798 s each on 16 vCPUs (AMD EPYC).", "RPBE single point in VASP, after a rough start in RPBE, 7 runs (77 to 80 atoms): 162 to 927 s each on 16 vCPUs (AMD EPYC, Intel Xeon).", "HSE06-D3(BJ) single point in VASP, after a rough start in RPBE, 8 runs (77 to 80 atoms): 1,857 to 12,160 s each on 32 vCPUs (AMD EPYC).", "r²SCAN+rVV10 force constants by finite differences in VASP, 8 runs (77 to 80 atoms): 6,267 to 14,127 s each on 32 vCPUs (AMD EPYC, Intel Xeon).", "r²SCAN+rVV10 force constants by finite differences in VASP, 2 runs (3 atoms): 536 to 641 s each on 8 vCPUs (AMD EPYC).", "rev-vdW-DF2 single point in VASP, after a rough start in RPBE (80 atoms): 262 s on 32 vCPUs (Intel Xeon).", "RPBE single point in VASP, after a rough start in RPBE (80 atoms): 260 s on 32 vCPUs (Intel Xeon)."]}